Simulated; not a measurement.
{"formula": "Cu2GaBSe4", "space_group": "I-4", "property": "piezoelectric response", "method": {"name": "r²SCAN, from the Berry phases and stresses of strained cells, the Born charges and the vibrations at Γ, at 0 K", "program": "dft", "known_error": "In our tests of r²SCAN on three crystals like wurtzite, d₃₃ was 2 to 20% from the measured one, and a soft crystal's coefficients, or those whose electrons' and atoms' parts largely cancel, can be much further off."}, "notes": ["The coefficients are the independent ones of one domain, in Voigt's notation, with x along a and y in the plane of a and b. e is for a held strain, and d for a free crystal.", "The remaining notes are on the crystal's structure and ground state.", "r²SCAN puts Cu's and Ag's filled d levels too high, so such a compound's gap is typically 0.6 to 1.1 eV too narrow, and can close."], "caution": "Some of these results are doubtful; see the notes after them.", "structure": {"cell": {"a": 5.434, "c": 10.452}, "sites": [["Cu", "2a", 0, 0, 0], ["Cu", "2c", 0, 0.5, 0.25], ["Ga", "2b", 0, 0, 0.5], ["B", "2d", 0, 0.5, 0.75], ["Se", "8g", 0.2204, 0.2728, 0.8635]], "relaxed_in": "r²SCAN", "starting_structure": "a calculated one, made by putting other elements into a structure from the Materials Project or the Crystallography Open Database and relaxing it with the learned potential PET-OMat"}, "values": {"largest_longitudinal_e_C_per_m2": 0.02, "largest_longitudinal_d_pC_per_N": 0.3, "largest_shear_d_pC_per_N": 2.5, "size_of_hydrostatic_d_pC_per_N": 0.0, "largest_longitudinal_g_mV_m_per_N": 3.1, "largest_thickness_coupling_k2_percent": 0.0, "largest_shear_thickness_coupling_k2_percent": 0.1, "largest_clamped_film_e31f_C_per_m2": 0.12, "largest_harvesting_figure_GPa": 0.1, "e_C_per_m2": {"e14": -0.03, "e15": 0.01, "e31": -0.05, "e36": 0.1}, "d_pC_per_N": {"d14": -0.5, "d15": 0.2, "d31": -0.8, "d36": 1.9}, "elastic_constants_GPa": {"C11": 117, "C12": 60.8, "C13": 65.3, "C33": 117, "C44": 52.9, "C66": 52.9, "C16": -1.1}}, "ground_state": {"method": "r²SCAN", "program": "dft", "energy_above_hull_meV_per_atom": 36, "magnetic_order": "none"}, "notes_on_the_results": {"notes": ["The longitudinal e is largest in size along (x, y, z) = (0.40, 0.71, 0.58), at +0.02 C/m². Of that, +0.53 comes from the electrons with the atoms held, and −0.51 from the atoms' shifts.", "A plate's most nearly longitudinal thickness vibration has a coupling k² of under 0.1%, however the plate is cut. A shear thickness vibration's k² is up to 0.1%, with the normal along (x, y, z) = (0.44, 0.59, 0.68). Its motion is along (x, y, z) = (−0.20, −0.65, 0.74), with an e of 0.04 C/m² in size and a stiffness at zero field of 31.2 GPa. The static permittivity along that normal is 11.0.", "In a film that its substrate holds in the plane, the transverse coefficient e₃₁,f, which is the charge on its faces for a stretch in the plane, is up to 0.12 C/m² in size, with the film's normal along c. With that normal, e₃₁,f is −0.12 C/m² for a stretch along (x, y, z) = (0.84, −0.54, 0.00), against +0.12 for one across that. Of the −0.12, −0.54 comes from the electrons with the atoms held, and +0.42 from the atoms' shifts. The harvesting figure e₃₁,f²/ε is up to 0.1 GPa, with the normal along c, where the film's relative permittivity is 11.1.", "In size, the largest longitudinal d is 0.3 pC/N, along (x, y, z) = (0.24, 0.78, 0.58). The largest voltage coefficient g of a plate with electrodes on its faces, which is d over the free crystal's permittivity, both along its normal, is 3.1 mV m/N, along (x, y, z) = (0.24, 0.78, 0.57). The largest shear coefficient of any cut is 2.5 pC/N in size, with the field along c, and the shear in the plane normal to the field. The crystal isn't polar, so an equal pressure on all sides gives no polarisation.", "The electrons' and the atoms' parts largely cancel, so e and the figures that follow from it are rough."]}, "run_times": {"this_property": ["r²SCAN DFPT Γ-point phonons, permittivity and Born charges with their ground state (8 atoms, 128 k-points, 432-point k-mesh for the density and further k-points of its own for the field's response): 71 s on 16 vCPUs (AMD EPYC).", "r²SCAN single point with Berry-phase polarisation, 5 runs (8 atoms, 6×6×6 k-mesh): 37 s to 1.7 min each on 4 vCPUs (AMD EPYC), summing to 5.8 min.", "Together these used 42 vCPU-minutes."]}}